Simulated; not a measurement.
{"series": "Ions by the loss of NSi2H6 from MCl3(NSi2H6), in the gas", "what_changes": "the central atom, M", "about": "These values are gathered from the members' own records, and the series may have further members that aren't given here. A pair of members is compared in the methods that have both. The methods disagree on it if two put it in opposite orders, each by more than any stated margin, and it's otherwise too close to tell if one is within that margin. Signs are counted likewise. A percentage is null where the mean size is within the margin. Agreement between methods doesn't show that they're right.", "quantities": [{"quantity": "the threshold at 0 K of dissociative attachment, with the electron on what is lost, in eV", "methods_and_checks": ["A threshold is the least energy that an electron has to bring for the parts at rest, with no barrier or resonance calculated, and a negative one means that the step gives out energy. Single points in PySCF, in a triple-zeta basis with diffuse functions (quadruple zeta for CCSD(T)), on ωB97X-D3(BJ) structures, with a shared spin–orbit shift and, unless the value is vertical, zero-point energy. A member may never have been made. Each ion has the lowest form that any start reached. Other isomers weren't searched for, and may lie lower. Thresholds of attachment aren't checked against measurements."], "members": [{"member": "e⁻ + TiCl3(NSi2H6) → TiCl3 + NSi2H6⁻", "note": "ωB97M-V is 0.44 eV from CCSD(T) for this value, so the main value is unsure.", "ωB97M-V": 0.58, "PBE0-D3(BJ)": 0.81, "r²SCAN-D4": 0.97, "B2GP-PLYP-D3(BJ)": 1.18, "CCSD(T)": 1.03}, {"member": "e⁻ + ZrCl3(NSi2H6) → ZrCl3 + NSi2H6⁻", "note": "ZrCl3(NSi2H6) has 1 further Zr–Si contact at a bonding distance (2.94 Å).", "ωB97M-V": 1.62, "PBE0-D3(BJ)": 1.68, "r²SCAN-D4": 1.59, "B2GP-PLYP-D3(BJ)": 1.93, "CCSD(T)": 1.72}, {"member": "e⁻ + HfCl3(NSi2H6) → HfCl3 + NSi2H6⁻", "note": "HfCl3(NSi2H6) has 1 further Hf–Si contact at a bonding distance (2.94 Å).", "ωB97M-V": 2.04, "PBE0-D3(BJ)": 2.05, "r²SCAN-D4": 1.95, "B2GP-PLYP-D3(BJ)": 2.29, "CCSD(T)": 2.05}, {"member": "e⁻ + SiCl3(NSi2H6) → SiCl3 + NSi2H6⁻", "ωB97M-V": 2.04, "PBE0-D3(BJ)": 1.89, "r²SCAN-D4": 1.7, "B2GP-PLYP-D3(BJ)": 2.08, "CCSD(T)": 2.03}, {"member": "e⁻ + GeCl3(NSi2H6) → GeCl3 + NSi2H6⁻", "ωB97M-V": 0.84, "PBE0-D3(BJ)": 0.82, "r²SCAN-D4": 0.64, "B2GP-PLYP-D3(BJ)": 1.04, "CCSD(T)": 0.99}, {"member": "e⁻ + SnCl3(NSi2H6) → SnCl3 + NSi2H6⁻", "ωB97M-V": 0.34, "PBE0-D3(BJ)": 0.31, "r²SCAN-D4": 0.13, "B2GP-PLYP-D3(BJ)": 0.51, "CCSD(T)": 0.46}], "agreement": {"margin": 0.05, "all methods": {"on_each_member's_sign": {"agree": 6, "disagree": 0}, "on_each_pair's_order": {"agree": 13, "disagree": 1, "too_close_to_tell": 1}}, "PBE0-D3(BJ) against ωB97M-V": {"on_each_member's_sign": {"agree": 6, "disagree": 0}, "on_each_pair's_order": {"agree": 13, "disagree": 0, "too_close_to_tell": 2}, "mean_difference": 0.0167, "mean_absolute_difference_as_percent_of_the_mean_size": 6.7, "mean_absolute_difference_in_changes_between_members_as_percent_of_their_mean_size": 16.1}, "r²SCAN-D4 against ωB97M-V": {"on_each_member's_sign": {"agree": 6, "disagree": 0}, "on_each_pair's_order": {"agree": 13, "disagree": 1, "too_close_to_tell": 1}, "mean_difference": -0.08, "mean_absolute_difference_as_percent_of_the_mean_size": 16.9, "mean_absolute_difference_in_changes_between_members_as_percent_of_their_mean_size": 31.5}, "B2GP-PLYP-D3(BJ) against ωB97M-V": {"on_each_member's_sign": {"agree": 6, "disagree": 0}, "on_each_pair's_order": {"agree": 13, "disagree": 1, "too_close_to_tell": 1}, "mean_difference": 0.262, "mean_absolute_difference_as_percent_of_the_mean_size": 21.0, "mean_absolute_difference_in_changes_between_members_as_percent_of_their_mean_size": 23.9}, "CCSD(T) against ωB97M-V": {"on_each_member's_sign": {"agree": 6, "disagree": 0}, "on_each_pair's_order": {"agree": 13, "disagree": 0, "too_close_to_tell": 2}, "mean_difference": 0.137, "mean_absolute_difference_as_percent_of_the_mean_size": 11.3, "mean_absolute_difference_in_changes_between_members_as_percent_of_their_mean_size": 20.1}}}, {"quantity": "the threshold at 0 K of dissociative ionisation, in eV", "methods_and_checks": ["A threshold is the least energy that an electron has to bring for the parts at rest, with no barrier or resonance calculated, and a negative one means that the step gives out energy. Single points in PySCF, in a triple-zeta basis with diffuse functions (quadruple zeta for CCSD(T)), on ωB97X-D3(BJ) structures, with a shared spin–orbit shift and, unless the value is vertical, zero-point energy. A member may never have been made. Each ion has the lowest form that any start reached. Other isomers weren't searched for, and may lie lower. The check that follows covers only the members that are marked as within it. On 16 measured thresholds of dissociative ionisation (of halomethanes, three hydrides and three carbonyls), ωB97M-V is off by a mean of 0.25 eV (2.1%), which passes the limit of 3% that was set beforehand, as do its trends."], "members": [{"member": "e⁻ + TiCl3(NSi2H6) → TiCl3⁺ + NSi2H6 + 2 e⁻", "ωB97M-V": 12.73, "PBE0-D3(BJ)": 12.64, "r²SCAN-D4": 12.49, "B2GP-PLYP-D3(BJ)": 12.88, "CCSD(T)": 12.92}, {"member": "e⁻ + ZrCl3(NSi2H6) → ZrCl3⁺ + NSi2H6 + 2 e⁻", "note": "ZrCl3(NSi2H6) has 1 further Zr–Si contact at a bonding distance (2.94 Å).", "ωB97M-V": 12.48, "PBE0-D3(BJ)": 12.35, "r²SCAN-D4": 12.21, "B2GP-PLYP-D3(BJ)": 12.7, "CCSD(T)": 12.64}, {"member": "e⁻ + HfCl3(NSi2H6) → HfCl3⁺ + NSi2H6 + 2 e⁻", "note": "HfCl3(NSi2H6) has 1 further Hf–Si contact at a bonding distance (2.94 Å).", "ωB97M-V": 12.79, "PBE0-D3(BJ)": 12.66, "r²SCAN-D4": 12.58, "B2GP-PLYP-D3(BJ)": 12.99, "CCSD(T)": 12.88}, {"member": "e⁻ + SiCl3(NSi2H6) → SiCl3⁺ + NSi2H6 + 2 e⁻", "ωB97M-V": 12.76, "PBE0-D3(BJ)": 12.7, "r²SCAN-D4": 12.53, "B2GP-PLYP-D3(BJ)": 12.86, "CCSD(T)": 12.89}, {"member": "e⁻ + GeCl3(NSi2H6) → GeCl3⁺ + NSi2H6 + 2 e⁻", "ωB97M-V": 12.3, "PBE0-D3(BJ)": 12.21, "r²SCAN-D4": 12.08, "B2GP-PLYP-D3(BJ)": 12.45, "CCSD(T)": 12.47}, {"member": "e⁻ + SnCl3(NSi2H6) → SnCl3⁺ + NSi2H6 + 2 e⁻", "ωB97M-V": 11.99, "PBE0-D3(BJ)": 11.86, "r²SCAN-D4": 11.77, "B2GP-PLYP-D3(BJ)": 12.13, "CCSD(T)": 12.15}], "agreement": {"margin": 0.05, "all methods": {"on_each_member's_sign": {"agree": 6, "disagree": 0}, "on_each_pair's_order": {"agree": 12, "disagree": 0, "too_close_to_tell": 3}}, "PBE0-D3(BJ) against ωB97M-V": {"on_each_member's_sign": {"agree": 6, "disagree": 0}, "on_each_pair's_order": {"agree": 12, "disagree": 0, "too_close_to_tell": 3}, "mean_difference": -0.105, "mean_absolute_difference_as_percent_of_the_mean_size": 0.8, "mean_absolute_difference_in_changes_between_members_as_percent_of_their_mean_size": 9.1}, "r²SCAN-D4 against ωB97M-V": {"on_each_member's_sign": {"agree": 6, "disagree": 0}, "on_each_pair's_order": {"agree": 13, "disagree": 0, "too_close_to_tell": 2}, "mean_difference": -0.232, "mean_absolute_difference_as_percent_of_the_mean_size": 1.9, "mean_absolute_difference_in_changes_between_members_as_percent_of_their_mean_size": 6.6}, "B2GP-PLYP-D3(BJ) against ωB97M-V": {"on_each_member's_sign": {"agree": 6, "disagree": 0}, "on_each_pair's_order": {"agree": 13, "disagree": 0, "too_close_to_tell": 2}, "mean_difference": 0.16, "mean_absolute_difference_as_percent_of_the_mean_size": 1.3, "mean_absolute_difference_in_changes_between_members_as_percent_of_their_mean_size": 13.9}, "CCSD(T) against ωB97M-V": {"on_each_member's_sign": {"agree": 6, "disagree": 0}, "on_each_pair's_order": {"agree": 12, "disagree": 0, "too_close_to_tell": 3}, "mean_difference": 0.15, "mean_absolute_difference_as_percent_of_the_mean_size": 1.2, "mean_absolute_difference_in_changes_between_members_as_percent_of_their_mean_size": 11.0}}}, {"quantity": "the threshold at 0 K of dissociative attachment, with the electron on what remains, in eV", "methods_and_checks": ["A threshold is the least energy that an electron has to bring for the parts at rest, with no barrier or resonance calculated, and a negative one means that the step gives out energy. Single points in PySCF, in a triple-zeta basis with diffuse functions (quadruple zeta for CCSD(T)), on ωB97X-D3(BJ) structures, with a shared spin–orbit shift and, unless the value is vertical, zero-point energy. A member may never have been made. Each ion has the lowest form that any start reached. Other isomers weren't searched for, and may lie lower. Thresholds of attachment aren't checked against measurements."], "members": [{"member": "e⁻ + TiCl3(NSi2H6) → TiCl3⁻ + NSi2H6", "note": "ωB97M-V is 0.73 eV from CCSD(T) for this value, so the main value is unsure. CCSD(T) is unsure, since its triples move it by 0.99 eV for this value.", "ωB97M-V": 1.38, "PBE0-D3(BJ)": 1.63, "r²SCAN-D4": 1.98, "B2GP-PLYP-D3(BJ)": 2.12, "CCSD(T)": 2.11}, {"member": "e⁻ + ZrCl3(NSi2H6) → ZrCl3⁻ + NSi2H6", "note": "ZrCl3(NSi2H6) has 1 further Zr–Si contact at a bonding distance (2.94 Å). The methods disagree on the spin of ZrCl3⁻: the triplet is lower in PBE0-D3(BJ), by up to 0.02 eV. The relaxed ZrCl3⁻ is taken as the singlet in every method. In the reference determinant of B2GP-PLYP-D3(BJ), ZrCl3⁻ is a mixture of spins (⟨S²⟩ is 0.62, against 0.00 for a pure singlet), which makes B2GP-PLYP-D3(BJ) less sure.", "ωB97M-V": 3.17, "PBE0-D3(BJ)": 3.25, "r²SCAN-D4": 3.15, "B2GP-PLYP-D3(BJ)": 3.57, "CCSD(T)": 3.31}, {"member": "e⁻ + HfCl3(NSi2H6) → HfCl3⁻ + NSi2H6", "note": "HfCl3(NSi2H6) has 1 further Hf–Si contact at a bonding distance (2.94 Å).", "ωB97M-V": 3.68, "PBE0-D3(BJ)": 3.71, "r²SCAN-D4": 3.7, "B2GP-PLYP-D3(BJ)": 3.91, "CCSD(T)": 3.64}, {"member": "e⁻ + SiCl3(NSi2H6) → SiCl3⁻ + NSi2H6", "ωB97M-V": 1.98, "PBE0-D3(BJ)": 1.95, "r²SCAN-D4": 1.87, "B2GP-PLYP-D3(BJ)": 2.18, "CCSD(T)": 2.15}, {"member": "e⁻ + GeCl3(NSi2H6) → GeCl3⁻ + NSi2H6", "ωB97M-V": -0.07, "PBE0-D3(BJ)": -0.06, "r²SCAN-D4": -0.23, "B2GP-PLYP-D3(BJ)": 0.18, "CCSD(T)": 0.18}, {"member": "e⁻ + SnCl3(NSi2H6) → SnCl3⁻ + NSi2H6", "ωB97M-V": -0.77, "PBE0-D3(BJ)": -0.82, "r²SCAN-D4": -0.99, "B2GP-PLYP-D3(BJ)": -0.67, "CCSD(T)": -0.63}], "agreement": {"margin": 0.05, "all methods": {"on_each_member's_sign": {"agree": 5, "disagree": 1}, "on_each_pair's_order": {"agree": 14, "disagree": 1}}, "PBE0-D3(BJ) against ωB97M-V": {"on_each_member's_sign": {"agree": 6, "disagree": 0}, "on_each_pair's_order": {"agree": 15, "disagree": 0}, "mean_difference": 0.0483, "mean_absolute_difference_as_percent_of_the_mean_size": 4.1, "mean_absolute_difference_in_changes_between_members_as_percent_of_their_mean_size": 5.7}, "r²SCAN-D4 against ωB97M-V": {"on_each_member's_sign": {"agree": 6, "disagree": 0}, "on_each_pair's_order": {"agree": 14, "disagree": 1}, "mean_difference": 0.0183, "mean_absolute_difference_as_percent_of_the_mean_size": 10.2, "mean_absolute_difference_in_changes_between_members_as_percent_of_their_mean_size": 14.5}, "B2GP-PLYP-D3(BJ) against ωB97M-V": {"on_each_member's_sign": {"agree": 5, "disagree": 1}, "on_each_pair's_order": {"agree": 15, "disagree": 0}, "mean_difference": 0.32, "mean_absolute_difference_as_percent_of_the_mean_size": 17.4, "mean_absolute_difference_in_changes_between_members_as_percent_of_their_mean_size": 11.7}, "CCSD(T) against ωB97M-V": {"on_each_member's_sign": {"agree": 5, "disagree": 1}, "on_each_pair's_order": {"agree": 14, "disagree": 0, "too_close_to_tell": 1}, "mean_difference": 0.232, "mean_absolute_difference_as_percent_of_the_mean_size": 13.3, "mean_absolute_difference_in_changes_between_members_as_percent_of_their_mean_size": 12.9}}}]}